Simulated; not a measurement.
{"property": "capture of carriers at a defect's level", "host": "α-quartz SiO₂", "formula": "SiO2", "space_group": "P3_221", "defect": "an interstitial H", "symbol": "H_i", "level": "(0/-1)", "series": ["Capture at the levels of H_i in α-quartz SiO₂", "Capture at the (0/-1) level of H_i in α-quartz SiO₂, alone and with a neighbouring defect", "Capture at the (0/-1) level of interstitials in α-quartz SiO₂", "Capture at the (0/-1) level of interstitial H, in several hosts"], "method": "Every value is calculated by DFT, and not measured, in our plane-wave PAW DFT code. Each is under its method's name: the screened hybrid HSE06; DD-r²SCAN, which is r²SCAN with a share of 1/ε∞ = 0.417 of unscreened exact exchange; the middle-range hybrid HISS; or plain r²SCAN, whose gap is too narrow. The cell has 144 sites, on r²SCAN's lattice, with one mean-value k-point and smooth cutoffs centred on 510 eV (HSE06 and HISS) and 540 eV (DD-r²SCAN and r²SCAN). Each charge's start came from a search of many sites, shapes and spins in r²SCAN and HSE06, on an earlier build. HSE06 relaxed those starts. To find two states that a downhill path joins, one charge's structure is then given the other charge and relaxed. Each method relaxed both states at those spins, and followed each along the line through the minima, with closed shells kept unpolarised. Lower electronic states were searched for at both minima's structures, and not at the other points. The points take a looser SCF tolerance than the default, which moved a test's energy by under 0.2 meV. Where the carrier leaves its orbital on the defect, the difference of the two curves is extended as a straight line. Levels have Kumagai and Oba's correction (Phys. Rev. B 89, 195205), and count from that method's own band edges. The ions beyond the cell are added, as a second vibration that a point charge displaces, to the relaxation energies, Huang–Rhys factors, light, barriers and cross-sections. Cross-sections follow Alkauskas, Yan and Van de Walle (Phys. Rev. B 90, 075202), on each method's anharmonic curves. All take HSE06's electron–phonon coupling with the bands within 26 meV of the edge, uncorrected for the cell's charge, and a point charge's Sommerfeld factor at HSE06's harmonic mean mass. That analysis is by our own code. There is no spin–orbit coupling, dispersion term, vibrational entropy or narrowing of the gap by vibrations.", "lab_check": {"result": "This kind missed most of the marks that were set before it was compared with measurements. Only its levels passed. The figures are HSE06's, mostly for Si, Ge and GaN, and no gate oxide or silicon nitride was checked.", "levels": "Passed in HSE06 and DD-r²SCAN, and missed in the other two. 55 of 57 were found, and missed by 0.13 eV on average (10% of the gap), and by up to 0.67. DD-r²SCAN's missed by 0.13, HISS's by 0.18 and r²SCAN's by 0.28. Differences within a host missed by 0.14 eV, which is 90% of their mean size, though those over 0.2 eV had the right sign in 93% of pairs. The only three in oxides (Ga₂O₃ and ZnO) were all about 0.4 eV too shallow (34 to 71% of their depth). HSE06's gaps of GaN and AlN are 8% too narrow, and the other hybrids' 5 to 16% too wide. Oxides' gaps may be further off.", "relaxation_energies": "Missed. 20 were too large by 0.17 eV on average (53% of the measured mean), as an offset and not a factor, and the other hybrids' were larger still. In GaN about 0.07 eV of that comes from how the measured ones are defined. Changes within a host were good to 28%, and those over 0.1 eV had the right sign in 96% of pairs. Ten phonon energies were 37% too low, largely as they leave out the ions beyond the cell.", "light": "Missed. All 16 energies were too low, by 0.45 eV on average (17%; DD-r²SCAN's missed by 12% and HISS's by 11%) and by up to 1.3 in ZnO, though changes over 0.2 eV within a host all had the right sign. Ten widths in GaN were within 11% on average, but their order was unreliable.", "cross_sections": "Missed badly. 30 of 44 got a value. The 16 that release under three times their relaxation energy were off by a median factor of 10, and by up to 10⁵. The other 14 were off by a median factor of about 6,000, and by up to 10¹⁰ or more, nearly all too low, as were all 7 at attractive centres.", "barriers": "Missed. The cross-sections' own had a value for only 11, which missed by 0.02 eV on average, or as much as their size. Of the 16 classical barriers on the curves, 8 were under 0.1 eV, and the rest were 0.12 to 2.3 eV. So a high barrier or a small cross-section here doesn't show that the real capture is slow."}, "known_error": "A random sample, of 69 levels of 25 defects, was repeated in HSE06 in a cell about twice as large, at one k-point. In gaps over 2 eV the levels moved by 0.3% of the gap on average, the relaxation energies by 1.5% of their mean and the barriers by 5% of theirs. In narrower gaps those were 1.3%, 7% and 27%, the last mostly in a few cases. Cross-sections typically moved under twofold, but at worst by over 10⁵ (in Ge). By the later, fuller set of those repeats, about one in nine distances between the minima, and one in seven Huang–Rhys factors, moved by 10% or more. Searching 26 crossings in all coordinates changed their barriers by about 20% of their mean, and lowered 5 by over 0.1 eV. In a small cell, VASP's HSE06 repeated 172 sums of the two relaxation energies to 0.3% of their mean in the wider gaps, and to 0.5% in the narrower. In one more it ended in another electronic state, and was 55% higher. A barrier that rests on an extended curve is rough. Searching 61 defects again, with three times the random moves, found a lower state at 7 of their 183 stable charges (4%).", "definitions": "Q is the mass-weighted distance along the straight line from the higher charge's minimum (x = 0) to the lower's (x = 1). A charge's relaxation energy is its energy at the other's structure above its own minimum. Its phonon energy is from the cell's curvature along Q about that minimum, and its Huang–Rhys factor counts the phonons in its relaxation. A barrier on the curves is the least classical energy at which the two states meet, with the carrier at its band's edge. Tunnelling or a crossing off the line can make a real activation energy far lower, and a repulsive centre's field adds to it. Marcus's is (released − λ)²/4λ, for the mean relaxation energy λ, where the two are within twofold. A capture is inverted if it releases more than the final charge's relaxation energy. Light's energies are vertical ones, between the level and that band's edge. They're given where they lie in the gap and both charges keep the carrier on the defect, and don't show that it glows. A width is at half height, for a Gaussian. It takes one vibration along the line for all those in the cell, and so is narrower than they would give wherever soft and stiff ones both take part. A cross-section is for direct capture by many phonons alone, into one final structure, and is the coefficient over √(3kT/m), with the density-of-states mass. It leaves out capture through excited or hydrogen-like states, other vibrations, Auger capture and light, so a real one can be far larger. The carrier is taken to be in its band, though many oxides trap holes by themselves. A host's atom between the sites, with an empty site beside it, has sometimes just swung aside by about 1 Å, with its bonds whole. A small v is a vacancy.", "notes_with_values_in_HSE06_unless_they_name_another_method": ["Some of these results are doubtful; see the notes after them."], "band_gap_eV": {"HSE06": 7.82, "DD-r²SCAN": 10.58, "HISS": 8.97, "r²SCAN": 6.61}, "level_above_valence_band_eV": {"HSE06": 4.68, "DD-r²SCAN": 6.59, "HISS": 5.5, "r²SCAN": 3.87}, "distance_between_the_minima_u½Å": {"HSE06": 4.39, "DD-r²SCAN": 4.58, "HISS": 4.57, "r²SCAN": 4.37}, "longest_move_of_an_atom_Å": {"HSE06": 0.61, "DD-r²SCAN": 0.6, "HISS": 0.6, "r²SCAN": 0.6}, "part_of_each_relaxation_energy_from_ions_beyond_the_cell_eV": 0.33, "states": [{"charge": 0, "net_spin_μB": 1, "structure_in_HSE06": "One H lies between the sites, with 8 O at 2.31 to 2.71 Å and 2 Si at 2.47 Å.", "relaxation_energy_eV": {"HSE06": 2.57, "DD-r²SCAN": 2.9, "HISS": 2.88, "r²SCAN": 2.42}, "phonon_energy_meV": {"HSE06": 33, "DD-r²SCAN": 33, "HISS": 33, "r²SCAN": 33}, "Huang_Rhys_factor": {"HSE06": 70.0, "DD-r²SCAN": 80.0, "HISS": 79.0, "r²SCAN": 66.0}}, {"charge": -1, "net_spin_μB": 0, "structure_in_HSE06": "One H lies between the sites, with 1 Si at 1.51 Å.", "relaxation_energy_eV": {"HSE06": 2.7, "DD-r²SCAN": 2.75, "HISS": 2.79, "r²SCAN": 2.61}, "phonon_energy_meV": {"HSE06": 63, "DD-r²SCAN": 60, "HISS": 61, "r²SCAN": 63}, "Huang_Rhys_factor": {"HSE06": 40.0, "DD-r²SCAN": 43.0, "HISS": 43.0, "r²SCAN": 39.0}}], "electron_capture": {"reaction": "H_i(0) + e⁻ → H_i(-1)", "centre": "neutral", "energy_released_eV": {"HSE06": 3.14, "DD-r²SCAN": 3.99, "HISS": 3.47, "r²SCAN": 2.74}, "barrier_on_the_curves_eV": {"HSE06": 0.07, "r²SCAN": 0.01}, "Marcus's_barrier_eV": {"HSE06": 0.02, "DD-r²SCAN": 0.12, "HISS": 0.04, "r²SCAN": 0.01}, "emitted_light_eV": {"HSE06": 0.44, "DD-r²SCAN": 1.24, "HISS": 0.68, "r²SCAN": 0.13}, "its_width_at_0_K_eV": {"DD-r²SCAN": 0.57}, "absorbed_light_that_frees_the_carrier_eV": {"HSE06": 5.71, "DD-r²SCAN": 6.89, "HISS": 6.35, "r²SCAN": 5.16}, "doubts_on_the_cross_section": "With the coupling at H_i(0) instead, HSE06 gives 2e-15 cm². A value over 8.7e-14 cm² passes what s-wave scattering allows at 300 K, so it only shows that the capture is very fast.", "direct_multiphonon_cross_section_at_300_K_cm²": {"HSE06": 7.8e-14, "DD-r²SCAN": 8.8e-17, "HISS": 1.9e-14, "r²SCAN": 2.8e-13}, "its_range_among_the_hybrids_in_decades": 2.9, "in_HSE06": {"coupling_eV_per_u½Å": 0.11, "coupling_taken_at": "H_i(-1)", "Sommerfeld_factor_at_300_K": 1.0, "coefficient_at_300_K_cm³_per_s": 1.3e-06, "cross_section_cm²": {"150 K": 9.6e-14, "450 K": 7.4e-14}, "its_activation_energy_near_300_K_eV": -0.01}}, "hole_capture": {"reaction": "H_i(-1) + h⁺ → H_i(0)", "centre": "attractive", "energy_released_eV": {"HSE06": 4.68, "DD-r²SCAN": 6.59, "HISS": 5.5, "r²SCAN": 3.87}, "barrier_rests_on_an_extended_curve_in": "HSE06, HISS and r²SCAN", "barrier_on_the_curves_eV": {"DD-r²SCAN": "not found, as too few points count", "r²SCAN": "0.5 to 0.8, by where the extension begins"}, "Marcus's_barrier_eV": {"HSE06": 0.4, "DD-r²SCAN": 1.25, "HISS": 0.63, "r²SCAN": 0.18}, "emitted_light_eV": {"HSE06": 2.11, "DD-r²SCAN": 3.69, "HISS": 2.62, "r²SCAN": 1.45}, "its_width_at_0_K_eV": {"HSE06": 0.72, "DD-r²SCAN": 0.78, "HISS": 0.76, "r²SCAN": 0.67}, "absorbed_light_that_frees_the_carrier_eV": {"HSE06": 7.38, "DD-r²SCAN": 9.34, "HISS": 8.3, "r²SCAN": 6.47}, "doubts_on_the_cross_section": "An attractive centre often captures much faster through its hydrogen-like states.", "direct_multiphonon_cross_section_at_300_K_cm²": {"HSE06": 2.1e-20, "HISS": 1.3e-22}, "its_range_among_the_hybrids_in_decades": 2.2, "in_HSE06": {"coupling_eV_per_u½Å": 0.0058, "coupling_taken_at": "H_i(0)", "Sommerfeld_factor_at_300_K": 63.0, "coefficient_at_300_K_cm³_per_s": 1.2e-13, "cross_section_cm²": {"150 K": 2.5e-20, "450 K": 3.5e-20}, "its_activation_energy_near_300_K_eV": 0.01}}, "agreement_between_methods": {"the_level_lies": {"in the gap's upper half": "HSE06, DD-r²SCAN, HISS and r²SCAN"}, "the_lower_barrier_on_the_curves_is": {"the electron's": "HSE06 and HISS"}, "the_electron's_capture_is": {"inverted": "HSE06, DD-r²SCAN, HISS and r²SCAN"}, "the_hole's_capture_is": {"inverted": "HSE06, DD-r²SCAN, HISS and r²SCAN"}, "range_of_λ_among_the_hybrids_as_percent_of_its_mean": 7}, "atoms_in_HSE06": {"orbital_that_takes_the_carrier": "By Löwdin's projections at x = 0.5 and one k-point, which can make like atoms differ, it has 66% on H1 (mostly s), 9% on Si1 (mostly p), 6% on O2 (mostly p) and 5% on O1 (mostly p), and 0% on the half of the atoms that is furthest from the defect.", "bonds_and_near_distances_that_change_most_Å_from_0_to_-1": ["Si1–H1 2.471 → 1.513", "O4–Si1 1.610 → 1.748", "O2–Si1 1.617 → 1.699", "Si1–O3 1.608 → 1.678", "Si1–O1 1.612 → 1.667", "Si2–O1 1.606 → 1.561"], "columns": "atom | place at x = 0, in Å from the defect's middle | move to x = 1, in Å | moments at x = 0 and 1, in μB | Bader charges likewise", "nearest_atoms": ["H1 | 0.00 0.00 0.00 | 0.08 0.55 -0.24 | 0.62 0.00 | 0.02 -0.72", "O2 | -0.27 1.18 -2.10 | 0.05 0.10 -0.24 | 0.03 0.00 | -1.68 -1.67", "Si1 | -0.36 2.27 -0.91 | 0.10 -0.34 0.14 | 0.04 0.00 | 3.35 3.27", "O3 | 1.08 2.48 -0.22 | 0.10 0.11 0.03 | 0.01 0.00 | -1.68 -1.67", "Si2 | -2.86 2.03 0.90 | -0.07 0.09 0.04 | 0.01 0.00 | 3.35 3.35", "O4 | -0.84 3.66 -1.55 | 0.06 -0.21 0.10 | 0.00 0.00 | -1.67 -1.66"]}, "curves_in_HSE06": {"columns": "x | Q in u½Å | the cell's energy in eV above its own minimum, of H_i(0) | of H_i(-1). Brackets mark a point that the curve leaves out, as one charge's electrons are changing their state there or before it, and a dash one that wasn't obtained.", "points": ["-0.91 | -4.00 | 2.613 | 5.802", "-0.69 | -3.01 | 1.416 | 4.538", "-0.46 | -2.04 | 0.620 | 3.618", "-0.24 | -1.07 | 0.163 | 2.947", "0.00 | 0.00 | 0.000 | 2.370", "0.17 | 0.73 | 0.065 | 1.993", "0.33 | 1.46 | 0.250 | 1.573", "0.50 | 2.19 | 0.538 | 1.100", "0.67 | 2.92 | 0.936 | 0.609", "0.83 | 3.65 | 1.475 | 0.190", "1.00 | 4.39 | 2.236 | 0.000", "1.15 | 5.05 | 3.234 | 0.243", "1.23 | 5.40 | (3.898) | 0.634", "1.33 | 5.82 | – | 1.447", "1.41 | 6.20 | – | 2.657"]}, "host_crystal": {"primitive_cell_Å": ["4.9192 0.0000 0.0000", "-2.4596 4.2602 0.0000", "0.0000 0.0000 5.4160"], "supercell_matrix": [[-2, 1, 0], [-2, -3, 0], [2, 1, 2]], "nearest_image_Å": 13, "means_over_directions_in_r²SCAN": {"optical_permittivity": 2.4, "static_permittivity": 4.5, "mean_longitudinal_optical_phonon_meV": 124}, "masses_of_one_band_and_valley_in_HSE06": {"electron": {"density_of_states": 0.49, "harmonic_mean": 0.49}, "hole": {"density_of_states": 4.2, "harmonic_mean": 3.0}}}, "notes_on_the_results": {"notes_with_values_in_HSE06_unless_they_name_another_method": ["H_i(0) is never the lowest charge (a negative U), by at least 0.45 eV: +1 and -1 are equal at 5.13 eV from the valence band's edge.", "In HSE06 and HISS an atom moves by over 0.6 Å, so one straight vibration describes the change only roughly.", "In r²SCAN the range of the hole's barrier includes an extension from a point at which two orbitals seem to mix, which tends to be too high.", "A level that involves a strongly relaxed state can depend on the cell. "]}, "run_times": ["HSE06 relaxation and search for lower electronic states in our DFT code, 3 runs (145 atoms): 20 to 32 s each on one H200.", "HSE06 in our DFT code: both charges' relaxations, the points of both curves, and the searches for lower electronic states (145 atoms): 115 s on one H200.", "HSE06 relaxation of the perfect supercell, and band edges in the primitive cell, in our DFT code (144 atoms): 15 s on one H200.", "HSE06 electron–phonon couplings with the band edges in our DFT code (145 atoms): 99 s on one H200.", "DD-r²SCAN in our DFT code: both charges' relaxations, the points of both curves, and the searches for lower electronic states (145 atoms): 267 s on one H200.", "DD-r²SCAN relaxation of the perfect supercell, and band edges in the primitive cell, in our DFT code (144 atoms): 14 s on one H200.", "HISS in our DFT code: both charges' relaxations, the points of both curves, and the searches for lower electronic states (145 atoms): 198 s on one H200.", "HISS relaxation of the perfect supercell, and band edges in the primitive cell, in our DFT code (144 atoms): 24 s on one H200.", "r²SCAN in our DFT code: both charges' relaxations, the points of both curves, and the searches for lower electronic states (145 atoms): 290 s on 32 vCPUs (AMD EPYC).", "r²SCAN relaxation of the perfect supercell, and band edges in the primitive cell, in our DFT code (144 atoms): 10 s on 32 vCPUs (AMD EPYC)."]}